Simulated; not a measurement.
{"formula": "VO2", "space_group": "Pnma", "property": "band gap and magnetic moments under pressure", "method": {"name": "r²SCAN+U (U = 1 eV on V), from cells of slightly less and more volume with the shape and atoms relaxed, at 0 K", "program": "dft", "known_error": "In our tests of r²SCAN on nine mostly stiff crystals without moments, the gap's dE/d ln V was on average 1.0 eV from the measured one and its dE/dP 7 meV per GPa, though a soft crystal's error per GPa can be many times that, and those tests say nothing of a magnet's slopes."}, "notes": ["The remaining notes are on the crystal's structure and ground state.", "A real form can lie above another if it is made at high pressure or temperature. DFT can also misrank two forms, as r²SCAN puts rutile above anatase, and hcp Co above bcc.", "r²SCAN+U can choose the wrong magnetic order, or give one to a crystal that really has none.", "A U can give moments to a compound with one d electron that really has none, as it does the metal SrVO₃, and VO₂, whose ions really pair."], "caution": "Some of these results are doubtful; see the notes after them.", "values": {"gap_slope_with_pressure_meV_per_GPa": -2.2, "gap_slope_with_log_volume_eV": 0.27, "least_direct_gap_slope_with_log_volume_eV": 0.6, "log_moment_slope_with_log_volume": 0.33, "hydrostatic_bulk_modulus_GPa": 122}, "measured": ["Measured on VO2 (monoclinic M1, P21/c): bulk modulus 213 GPa (300 K, high-pressure powder XRD)."], "structure": {"cell": {"a": 9.178, "b": 3.014, "c": 4.659}, "sites": [["V", "4c", 0.1357, 0.25, 0.0287], ["O", "4c", 0.2747, 0.25, 0.714], ["O", "4c", 0.4623, 0.25, 0.3032]], "relaxed_in": "r²SCAN+U (U = 1 eV on V)", "starting_structure": "a calculated one from the Alexandria database"}, "ground_state": {"method": "r²SCAN+U", "program": "dft", "energy_above_hull_meV_per_atom": 55, "band_gap_eV": 0.91, "magnetic_order": "ferromagnetic"}, "notes_on_the_results": {"notes": ["With 2% less and more volume (steps of 0.02 in ln V), and the shape and atoms relaxed, in the same magnetic order, the pressure changes by +2.49 and −2.40 GPa, which is a bulk modulus of 122 GPa. Each 1% of volume changes a by −0.05%, b by 0.21% and c by 0.84%.", "The r²SCAN+U gap changes by −5 meV when squeezed and by +5 meV when stretched, so dE/d ln V is 0.27 eV and dE/dP is −2.2 meV per GPa.", "The least direct gap changes by −12 meV when squeezed and by +12 meV when stretched, so its dE/d ln V is 0.60 eV and its dE/dP is −4.9 meV per GPa.", "The integral of the spin density's size, which is 0.40 μB per atom, changes by −0.63% when squeezed and by +0.68% when stretched, so d ln m/d ln V is 0.33. The net moment doesn't change.", "A slope of under 1 eV in the volume is within the method's error, so even its sign is unsure.", "The remaining notes are on the crystal's structure and ground state.", "The crystal lies 55 meV per atom above another structure of this formula, one from our own calculations in space group P2_1/c.", "Another structure of this formula, a measured one (COD 3000344) in space group P2_1/c, lies 46 meV per atom below the crystal."]}, "run_times": {"this_property": ["r²SCAN+U relaxation in a fixed cell, 6 runs (12 atoms, 288 k-points, spin-polarised): from 13 s (2 steps) to 27 s (5 steps) on 16 vCPUs (AMD EPYC), summing to 2.1 min.", "r²SCAN+U single point with band energies, 3 runs (12 atoms, 288 k-points, spin-polarised): from 11 s (bands at 58 k-points) to 13 s (bands at 69 k-points) on 16 vCPUs (AMD EPYC), summing to 36 s.", "Together these used 44 vCPU-minutes."]}}